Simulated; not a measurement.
{"formula": "SrAl2S4", "space_group": "Cccm", "property": "surface energy and band edges", "of": {"face": "(0 1 0)", "termination": "half a plane of Sr, with S at 0.94 Å beneath it as cut"}, "method": {"name": "r²SCAN on a slab, with HSE06 for the band edges that are marked so", "program": "dft", "known_error": "In our tests on ten faces, ionisation energies were on average 0.4 eV off in HSE06 and 0.8 in r²SCAN, and up to 1.1 and 1.7 too low (MgO), and seven faces' affinities 0.3 and 0.4 eV off on average, and up to 0.9 and 1.2; the surface energy is untested."}, "notes": ["The band edges are the crystal's own, and leave out the face's states in the gap.", "The cut leaves half of one plane on each side, and a face that ends in a whole plane can have very different values.", "The cut breaks 12.7 Sr–S (3.13 to 3.17 Å) bonds per nm², for the two new faces together.", "The slab is bare and stoichiometric. A learned potential (PET-OMat) chose its cut and starting positions, from which r²SCAN relaxed it, with its middle held. A reconstruction may have been missed.", "The remaining notes are on the crystal's structure and ground state.", "A real form can lie above another if it is made at high pressure or temperature. DFT can also misrank two forms, as r²SCAN puts rutile above anatase, and hcp Co above bcc.", "The gap in r²SCAN is typically 20 to 30% too narrow, by our tests."], "caution": "Some of these results are doubtful; see the notes after them.", "values": {"surface_energy_J_per_m2": 0.48, "ionisation_energy_eV": 4.72, "electron_affinity_eV": 0.36, "ionisation_energy_hse06_eV": 5.12, "electron_affinity_hse06_eV": 0.12, "gap_at_face_eV": 3.91, "empty_surface_states_below_conduction_bottom_eV": 0.45, "tensile_surface_stress_averaged_over_directions_N_per_m": -0.2, "outer_atoms_move_out_from_slab_middle_A": {"Sr": -0.57}}, "structure": {"cell": {"a": 5.936, "b": 10.555, "c": 10.584}, "sites": [["Sr", "4a", 0, 0, 0.25], ["Al", "8l", 0.001, 0.2606, 0], ["S", "8k", 0.25, 0.25, 0.1614], ["S", "8l", 0.2337, 0.911, 0]], "relaxed_in": "r²SCAN", "starting_structure": "a calculated one from the Materials Project", "slab": {"atoms": 84, "thickness_A": 15.8, "surface_cell": {"a": 10.58, "b": 11.87, "gamma": 90.0}}}, "ground_state": {"method": "r²SCAN", "program": "dft", "energy_above_hull_meV_per_atom": 9, "magnetic_order": "none"}, "notes_on_the_results": {"notes": ["The lowest of the face's empty states lies only 0.81 eV under the vacuum level, and so may reach well outside the face.", "The remaining notes are on the crystal's structure and ground state.", "The crystal lies 9 meV per atom above another structure of this formula, one from the Materials Project in space group Fddd."]}, "run_times": {"this_property": ["The learned potential PET-OMat, first guess at the structure, which DFT may not use (14 atoms): 8 s on 4 vCPUs (AMD EPYC).", "The learned potential PET-OMat, screening and relaxations of candidate slabs, 3 runs (at most 128 atoms): from 83 s (1 face) to 6.7 min (12 faces) on 16 vCPUs (AMD EPYC), summing to 12 min.", "r²SCAN relaxation in a fixed cell, 6 runs (cell with vacuum): from 21 s (42 atoms, 6 k-points, 4 steps) to 54 s (84 atoms, 3 k-points, 7 steps) on 16 vCPUs (AMD EPYC), summing to 3.8 min.", "r²SCAN single point, 11 runs: from 14 s (56 atoms, 3 k-points, cell with vacuum) to 4.0 min (84 atoms, 30 k-points, cell with vacuum) on 16 vCPUs, summing to 10 min.", "r²SCAN single point, 4 runs: from 12 s (14 atoms, 56 k-points) to 27 s (42 atoms, 3 k-points, cell with vacuum) on 4 vCPUs (AMD EPYC), summing to 86 s.", "r²SCAN single point with band energies, 3 runs (cell with vacuum): from 79 s (70 atoms, 8 k-points, bands at 18 k-points) to 2.0 min (84 atoms, 8 k-points, bands at 14 k-points) on 16 vCPUs (AMD EPYC), summing to 4.7 min.", "r²SCAN single point with band energies (14 atoms, 24 k-points, bands at 1 k-point): 7 s on 4 vCPUs (AMD EPYC).", "HSE06 single point with band energies (14 atoms, 24 k-points, bands at 5 k-points): 11 s on 16 vCPUs (AMD EPYC).", "HSE06 single point, 3 runs (cell with vacuum): from 52 s (42 atoms, 3 k-points) to 1.7 min (56 atoms, 3 k-points) on 16 vCPUs (AMD EPYC), summing to 4.2 min.", "Together these used 9.5 vCPU-hours.", "These runs were for 4 cuts of its faces together."]}}